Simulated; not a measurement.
{"title": "Co-reactant's ligand exchange, on α-cristobalite SiO₂(101) with 4.9 single silanols per nm²: first SiCl₄ binds at O–H and loses Cl as HCl; and in this step H₂O replaces the grafted group's Cl with OH, releasing HCl, helped by one H₂O from the gas, which passes the proton on", "sort": "co-reactant's ligand exchange", "process": "Steps of this sort occur in a co-reactant's half-cycle of atomic layer deposition. These molecules and this surface are one of many combinations that were calculated for comparison, and need not be a working process.", "equation": "O–SiCl₃* + H₂O + H₂O → O–SiCl₂(OH)* + HCl + H₂O", "notation": "A star marks what is bound to the surface. The atoms before a grafted atom count the surface's hydrogens that its ligands have taken, and it may be bonded to more. Energies from the gas include the helping molecule's own adsorption.", "surface": "α-cristobalite SiO₂(101) with 4.9 single silanols per nm², carrying the product of O–H* + SiCl₄ → O–SiCl₃* + HCl. Its Si atom is bonded to one O of the face's own", "molecules": ["SiCl₄, silicon tetrachloride", "H₂O, water", "HCl, hydrogen chloride"], "series": [{"series": "on α-cristobalite SiO₂(101) with 4.9 single silanols per nm²: first MCl₄ binds at O–H and loses Cl as HCl; and in this step H₂O replaces the grafted group's Cl with OH, releasing HCl, helped by one H₂O from the gas, which passes the proton on", "what_changes": "the central atom M", "here": "Si"}, {"series": "on α-cristobalite SiO₂(101) with 4.9 single silanols per nm²: first SiL₄ binds at O–H and loses L as HL; and in this step H₂O replaces the grafted group's L with OH, releasing HL, helped by one H₂O from the gas, which passes the proton on", "what_changes": "the ligand L", "here": "Cl"}, {"series": "on α-cristobalite SiO₂(101) with 4.9 single silanols per nm²: first a precursor of Si binds at O–H and loses Cl as HCl; and in this step H₂O replaces the grafted group's Cl with OH, releasing HCl, helped by one H₂O from the gas, which passes the proton on", "what_changes": "the rest of the precursor", "here": "SiCl₄"}, {"series": "on α-cristobalite SiO₂(101) with 4.9 single silanols per nm²: first SiCl₄ binds at O–H and loses Cl as HCl; and in this step H₂O replaces the grafted group's Cl with OH, releasing HCl, with or without a helper, whose own adsorption counts in energies from the gas", "what_changes": "the helping molecule", "here": "one H₂O from the gas, which passes the proton on"}], "method": {"slab": "The slab was cut from the bulk crystal, with two sheets of tetrahedra. Its lowest layers are held at the bulk's places, and their cut bonds are capped with H. Its top was annealed with the learned potential PET-MAD-S 1.6, and r²SCAN+rVV10 then chose among several forms. The cell has r²SCAN+rVV10's own lattice constants. For this record DFT relaxed all but the 40 held atoms of the slab's 115 (Si₃₃H₁₅O₆₄Cl₃), in a periodic cell of 12.86 by 12.86 Å at 99° (1.63 nm²) that is 25 Å high.", "dft": "Plane-wave PAW DFT in our DFT code, with a cutoff of 540 eV (around which the plane waves fade out), the Γ point alone, Gaussian smearing of 0.01 eV and a dipole correction. Each gas is one molecule in a box, at the same cutoff. Structures were converged on r²SCAN+rVV10's own forces, to 0.03 eV/Å unless a doubt says otherwise, by our optimiser, in which a learned potential only chooses the next point. Each energy is then a single point with a search for lower electronic states, magnetic ones included. The values in HSE06-D3(BJ), rev-vdW-DF2, RPBE and ωB97M-V are such single points on r²SCAN+rVV10's structures, and not those methods' own minima or saddles. RPBE has no dispersion term, so can put a state that dispersion binds, as it does a large adsorbed molecule, far too high.", "search": "Paths were searched with the potential PET-MAD (PET-MAD-S 1.6, learned from r²SCAN without spin), with D3(BJ) added. From 3 choices of reacting atoms it relaxed 224 poses with the bonds half made, tried to climb from 32 of them to saddles, and drove the bonds from 20 other starts, and found 13 paths, repeats included. A second learned potential made 185 further searches for saddles and relaxed 200 poses of the adsorbed gas. 6 of the lowest paths were then tried in DFT. The record gives one that runs downhill from the gas if there is one, and otherwise the lowest, preferring those without side reactions. Each saddle has a negative curvature in DFT, and was followed down on both sides. A lower path, or another reaction altogether, may exist. Any barrier between the gas and the path's start wasn't searched for in DFT.", "clusters": "A value “on a cluster” is the slab's in ωB97M-V, plus the named method's less ωB97M-V's on H5Cl3O3Si, which is cut from each structure around the reacting atoms, with H on its 1 cut bonds. A gas is its own cluster. Those runs are our DFT code's, all-electron and scalar-relativistic, with the functionals in x2c-TZVPPall with added diffuse functions, and with no counterpoise correction. CCSD(T) is on restricted Hartree–Fock orbitals, with a frozen core and frozen natural orbitals, in x2c-TZVPPall, and MP2 adds the step to x2c-QZVPPall with diffuse functions, without extrapolating. Whatever the cluster leaves out, such as most of a molecule's binding by dispersion, stays the hybrid's. As a test of the cut, the change from r²SCAN+rVV10 to ωB97M-V in the barrier differs by 0.13 eV between cluster and slab, or 22% of that value.", "zero_point_terms": "They are harmonic, from the vibrations of 11 atoms at and around the reacting bonds, with all the others held. Each is for r²SCAN+rVV10's own states, and needn't suit a method whose value is between others.", "warnings": "The optimiser's points go through the program's interface for dynamics, which can warn of a trajectory's energy whenever the search jumps to an unrelated structure. A real change of electronic state at a given structure shows against its single point, and is then listed as a doubt."}, "known_errors": ["This sort of step missed our check against measurements. Against 4 measured apparent activation energies, of silanes with silica's OH and of water with Al–CH₃, with zero-point terms added, r²SCAN+rVV10 was off by 0.27 eV on average (31% of their mean size), and too low in 2. On the same structures the error was 0.26 eV (30%) in HSE06-D3(BJ), 0.28 eV (33%) in rev-vdW-DF2, 0.48 eV (56%) in RPBE. Of 5 differences over 0.3 eV between those cases, r²SCAN+rVV10 had the right sign in 3, and was off by 0.45 eV (55%) on average. One reference was measured in supercritical CO₂, and one is our slope through two measured rates. No barrier of a metal precursor, or on a nitride, was checked. As a rough test of energies, one molecule's ligand exchanges in r²SCAN+rVV10 released this share of a whole cycle's measured heat, which includes the film's condensation: 72% for Al₂O₃.", "In 97 random steps of this kind, searched with one potential, a second search with twice the tries found a path more than 0.1 eV lower, or one with no barrier, in 16, where barriers averaged 0.9 eV. Three slower ones hadn't ended, and neither search can find a mechanism that wasn't among its routes.", "On our structures, mostly of non-metals, VASP's single points repeated 133 of r²SCAN+rVV10's barriers to 0.008 eV on average (1% of their mean size), and 159 reaction energies to 0.012 eV (1%). A finer k-mesh moved such values by under 0.01 eV on average (under 1%), and by 0.17 eV at most.", "Energies are electronic ones, extrapolated to no smearing, with no zero-point, thermal or entropy terms and no spin–orbit coupling. They hold for this slab and coverage, and the slab's size wasn't varied for this case."], "doubts": ["Some of these results are doubtful; see the notes after them."], "reacting_bonds": {"site_and_mechanism": "at the grafted Si, with H₂O passing the proton on", "bonds_to_form": ["H117–O119", "H120–Cl115", "Si112–O116"], "bonds_to_break": ["O119–H120", "O116–H117", "Si112–Cl115"]}, "outcome": "Three saddles were found on the path. The path's largest rise is from the adsorbed complex to the products apart.", "values": [{"quantity": "barrier", "definition": "The energy of saddle 1 less that of the adsorbed complex. It's the path's largest rise from a minimum to a later saddle. The path itself starts 0.40 eV above the latter, and no barrier between those two was calculated.", "eV": {"r²SCAN+rVV10": 0.62, "CCSD(T) on a cluster": 0.76, "HSE06-D3(BJ)": 0.67, "rev-vdW-DF2": 0.64, "RPBE": 0.84, "ωB97M-V": 0.65}, "agreement": "The slab's 4 methods with dispersion span 0.05 eV, or 8% of r²SCAN+rVV10's value.", "zero_point_term_to_add_eV": {"r²SCAN+rVV10": -0.06}}, {"quantity": "saddle's energy from the gas", "definition": "The energy of saddle 1 less that of the reactants apart. It's negative where the saddle lies below the gas's level.", "eV": {"r²SCAN+rVV10": -0.93, "CCSD(T) on a cluster": -0.6, "HSE06-D3(BJ)": -0.8, "rev-vdW-DF2": -0.78, "RPBE": 0.14, "ωB97M-V": -0.72}, "agreement": "The slab's 4 methods with dispersion agree on the sign, and span 0.21 eV, or 23% of r²SCAN+rVV10's value. RPBE, without dispersion, has the opposite sign to r²SCAN+rVV10.", "zero_point_term_to_add_eV": {"r²SCAN+rVV10": 0.18}}, {"quantity": "reverse barrier", "definition": "The energy of saddle 1 less that of intermediate 2. It's the largest such rise on the way back from the path's end.", "eV": {"r²SCAN+rVV10": 0.47, "CCSD(T) on a cluster": 0.53, "HSE06-D3(BJ)": 0.49, "rev-vdW-DF2": 0.46, "RPBE": 0.72, "ωB97M-V": 0.45}, "agreement": "The slab's 4 methods with dispersion span 0.04 eV, or 9% of r²SCAN+rVV10's value.", "zero_point_term_to_add_eV": {"r²SCAN+rVV10": 0.03}}, {"quantity": "largest rise", "definition": "Each method's own largest rise from one state to a later one, between the reactants and the products, among the states that it calculated. In r²SCAN+rVV10 it's from the adsorbed complex to the products apart.", "eV": {"r²SCAN+rVV10": 1.41, "CCSD(T) on a cluster": 1.21, "HSE06-D3(BJ)": 1.41, "rev-vdW-DF2": 1.33, "RPBE": 0.84, "ωB97M-V": 1.26}, "agreement": "The slab's 4 methods with dispersion span 0.15 eV, or 11% of r²SCAN+rVV10's value.", "zero_point_term_to_add_eV": {"r²SCAN+rVV10": -0.29}}, {"quantity": "adsorption energy", "definition": "The energy of the adsorbed complex less that of the reactants apart. It's negative where the gas binds, before it reacts. Only places near the reacting sites were searched.", "eV": {"r²SCAN+rVV10": -1.54, "CCSD(T) on a cluster": -1.36, "HSE06-D3(BJ)": -1.46, "rev-vdW-DF2": -1.42, "RPBE": -0.71, "ωB97M-V": -1.37}, "agreement": "The slab's 4 methods with dispersion agree on the sign, and span 0.17 eV, or 11% of r²SCAN+rVV10's value. RPBE, without dispersion, has the same sign as r²SCAN+rVV10.", "zero_point_term_to_add_eV": {"r²SCAN+rVV10": 0.24}}, {"quantity": "reaction energy", "definition": "The energy of the products apart less that of the reactants apart. It's negative where the step releases energy. The surface after was relaxed from this path's end, and may not be in its lowest form.", "eV": {"r²SCAN+rVV10": -0.13, "CCSD(T) on a cluster": -0.15, "HSE06-D3(BJ)": -0.06, "rev-vdW-DF2": -0.09, "RPBE": -0.11, "ωB97M-V": -0.12}, "agreement": "The slab's 4 methods with dispersion agree on the sign, and span 0.07 eV, or 54% of r²SCAN+rVV10's value. RPBE, without dispersion, has the same sign as r²SCAN+rVV10.", "zero_point_term_to_add_eV": {"r²SCAN+rVV10": -0.05}}, {"quantity": "reaction energy to the lowest product found", "definition": "The same equation's energy, to the lowest product of a separate search over sites and conformers, which a learned potential proposed and DFT relaxed. No path to that product was calculated. This case's series take this value. Its route or site, before it relaxed: at the grafted Si, with H₂O passing the proton on. In it Si112 is bonded to O98, O116, Cl115 and Cl114; O116 is bonded to H118 and Si112.", "eV": {"r²SCAN+rVV10": -0.49, "HSE06-D3(BJ)": -0.39, "rev-vdW-DF2": -0.42, "RPBE": -0.33, "ωB97M-V": -0.46}, "agreement": "The slab's 4 methods with dispersion agree on the sign, and span 0.10 eV, or 20% of r²SCAN+rVV10's value. RPBE, without dispersion, has the same sign as r²SCAN+rVV10."}, {"quantity": "reaction energy before anything leaves", "definition": "The energy of the path's end less that of the reactants apart.", "eV": {"r²SCAN+rVV10": -1.2, "CCSD(T) on a cluster": -0.96, "HSE06-D3(BJ)": -1.07, "rev-vdW-DF2": -1.06, "RPBE": -0.4, "ωB97M-V": -0.98}, "agreement": "The slab's 4 methods with dispersion agree on the sign, and span 0.22 eV, or 18% of r²SCAN+rVV10's value. RPBE, without dispersion, has the same sign as r²SCAN+rVV10.", "zero_point_term_to_add_eV": {"r²SCAN+rVV10": 0.12}}, {"quantity": "desorption energy of what leaves", "definition": "The energy of the products apart less that of the path's end. It includes the surface's relaxation afterwards, and no barrier to it was searched for.", "eV": {"r²SCAN+rVV10": 1.08, "CCSD(T) on a cluster": 0.81, "HSE06-D3(BJ)": 1.02, "rev-vdW-DF2": 0.97, "RPBE": 0.29, "ωB97M-V": 0.87}, "agreement": "The slab's 4 methods with dispersion agree on the sign, and span 0.21 eV, or 19% of r²SCAN+rVV10's value. RPBE, without dispersion, has the same sign as r²SCAN+rVV10.", "zero_point_term_to_add_eV": {"r²SCAN+rVV10": -0.17}}], "rate_constants": {"about": "log₁₀ of rates in s⁻¹ over one saddle at one site, by harmonic transition-state theory. Each takes its method's energies, and r²SCAN+rVV10's quantum vibrations of the atoms that the zero-point terms cover, with those under 50 cm⁻¹ raised to that. The spread is that of the methods with dispersion. It isn't the whole error, since tunnelling, other paths, anharmonic motion and the other atoms' entropy are left out. None is given where a barrier is too low for the theory, or from a molecule that the method binds by under 3kT. They haven't been checked against measurements, and aren't rates of growth or etching.", "tables": [{"of": "From the adsorbed complex over saddle 1. The molecule can desorb instead, so this doesn't rank gases by how readily they react. The products lie above this saddle, so the whole step can be far slower.", "rates": [{"celsius": 100, "log10_per_second": {"r²SCAN+rVV10": 4.5, "CCSD(T) on a cluster": 2.5, "HSE06-D3(BJ)": 3.8, "rev-vdW-DF2": 4.2, "RPBE": 1.4, "ωB97M-V": 4.0}, "spread_in_decades": 2.0}, {"celsius": 200, "log10_per_second": {"r²SCAN+rVV10": 6.0, "CCSD(T) on a cluster": 4.4, "HSE06-D3(BJ)": 5.4, "rev-vdW-DF2": 5.7, "RPBE": 3.5, "ωB97M-V": 5.6}, "spread_in_decades": 1.6}, {"celsius": 300, "log10_per_second": {"r²SCAN+rVV10": 6.9, "CCSD(T) on a cluster": 5.7, "HSE06-D3(BJ)": 6.5, "rev-vdW-DF2": 6.7, "RPBE": 4.9, "ωB97M-V": 6.6}, "spread_in_decades": 1.2}, {"celsius": 400, "log10_per_second": {"r²SCAN+rVV10": 7.6, "CCSD(T) on a cluster": 6.5, "HSE06-D3(BJ)": 7.2, "rev-vdW-DF2": 7.4, "RPBE": 5.9, "ωB97M-V": 7.3}, "spread_in_decades": 1.1}]}, {"of": "Backwards from intermediate 2 over saddle 1. The molecule can desorb instead, so this doesn't rank gases by how readily they react.", "rates": [{"celsius": 100, "log10_per_second": {"r²SCAN+rVV10": 4.8, "CCSD(T) on a cluster": 4.0, "HSE06-D3(BJ)": 4.6, "rev-vdW-DF2": 4.9, "RPBE": 1.4, "ωB97M-V": 5.0}, "spread_in_decades": 1.0}, {"celsius": 200, "log10_per_second": {"r²SCAN+rVV10": 6.2, "CCSD(T) on a cluster": 5.6, "HSE06-D3(BJ)": 6.0, "rev-vdW-DF2": 6.3, "RPBE": 3.5, "ωB97M-V": 6.4}, "spread_in_decades": 0.8}, {"celsius": 300, "log10_per_second": {"r²SCAN+rVV10": 7.1, "CCSD(T) on a cluster": 6.6, "HSE06-D3(BJ)": 7.0, "rev-vdW-DF2": 7.2, "RPBE": 4.9, "ωB97M-V": 7.2}, "spread_in_decades": 0.6}, {"celsius": 400, "log10_per_second": {"r²SCAN+rVV10": 7.7, "CCSD(T) on a cluster": 7.3, "HSE06-D3(BJ)": 7.6, "rev-vdW-DF2": 7.8, "RPBE": 5.8, "ωB97M-V": 7.9}, "spread_in_decades": 0.6}]}]}, "states": {"about": "All of these are r²SCAN+rVV10's, unless a key names another method. An atom's number is its place in the cell, and a bonded neighbour is any atom within about 1.3 times the sum of the covalent radii, which at a saddle can be a mere contact. Energies count from the surface before the step, with any arriving gas far away. An imaginary wavenumber is from DFT's curvature along a direction that the optimiser's model gave, so its size is a lower limit. Stiff vibrations are the harmonic ones above 1300 cm⁻¹, of the atoms around the reacting bonds alone. A slab's gap and edges are those of the whole thin slab at its k-points, surface states and underside included, so they aren't the material's own. Where a molecule has no bound empty level, its LUMO is a state of its box. The dipole is the whole cell's, and is positive where its positive end is on top.", "in_order": [{"state": "the surface before the step", "is": "a minimum", "lengths_Å": {"Si112–Cl115": 2.02}, "bonded_neighbours_Å": {"Si112": "O98 1.60, Cl114 2.02, Cl115 2.02, Cl113 2.03", "Cl115": "Si112 2.02"}, "bader_charges_e": {"Si112": 3.13, "Cl115": -0.76}, "gap_eV": {"r²SCAN+rVV10": 6.63, "HSE06-D3(BJ)": 7.7}, "band_edges_from_the_vacuum_eV": {"r²SCAN+rVV10": {"highest_filled": -8.24, "lowest_empty": -1.61}, "HSE06-D3(BJ)": {"highest_filled": -9.14, "lowest_empty": -1.44}}, "dipole_e_Å": -0.11}, {"state": "the first arriving gas", "is": "a molecule of H₂O", "lengths_Å": {"O116–H117": 0.96}, "stiff_vibrations_per_cm": [1642, 3811, 3913], "bonded_neighbours_Å": {"O116": "H117 0.96, H118 0.96", "H117": "O116 0.96"}, "bader_charges_e": {"O116": -1.13, "H117": 0.57}, "homo_lumo_gap_eV": {"r²SCAN+rVV10": 7.22, "HSE06-D3(BJ)": 7.97}}, {"state": "the second arriving gas", "is": "a molecule of H₂O", "lengths_Å": {"O119–H120": 0.96}, "stiff_vibrations_per_cm": [1642, 3811, 3913], "bonded_neighbours_Å": {"O119": "H120 0.96, H121 0.96", "H120": "O119 0.96"}, "bader_charges_e": {"O119": -1.13, "H120": 0.57}, "homo_lumo_gap_eV": {"r²SCAN+rVV10": 7.22, "HSE06-D3(BJ)": 7.97}}, {"state": "the adsorbed complex", "is": "a minimum off the path, the lowest that was found with the gas whole, which may lie at another site", "energy_eV": -1.54, "lengths_Å": {"H117–O119": 2.89, "O119–H120": 0.97, "O116–H117": 0.98, "O119–H102": 1.59, "H117–O99": 1.78}, "stiff_vibrations_per_cm": [1655, 1660, 3396, 3590, 3656, 3845], "bonded_neighbours_Å": {"O99": "H102 1.01, Si75 1.62", "H102": "O99 1.01", "O116": "H118 0.96, H117 0.98", "H117": "O116 0.98", "O119": "H120 0.97, H121 0.97", "H120": "O119 0.97"}, "bader_charges_e": {"O99": -1.52, "H102": 0.66, "O116": -1.21, "H117": 0.64, "O119": -1.22, "H120": 0.62, "sum over the atoms from the gas": 0.05}, "gap_eV": {"r²SCAN+rVV10": 6.6, "HSE06-D3(BJ)": 7.64}, "dipole_e_Å": 0.06}, {"state": "the path's start", "is": "a minimum", "energy_eV": -1.14, "lengths_Å": {"H117–O119": 1.44, "H120–Cl115": 2.83, "Si112–O116": 1.91, "O119–H120": 0.96, "O116–H117": 1.05, "Si112–Cl115": 2.07}}, {"state": "saddle 1", "is": "a saddle", "energy_eV": -0.93, "lengths_Å": {"H117–O119": 1.12, "H120–Cl115": 2.4, "Si112–O116": 1.74, "O119–H120": 0.97, "O116–H117": 1.32, "Si112–Cl115": 2.2}, "angles_deg": {"H120–O119–H117": 101, "O116–H117–O119": 172, "O119–H120–Cl115": 124, "Si112–Cl115–H120": 105, "H117–O116–Si112": 131, "Cl115–Si112–O116": 85}, "imaginary_wavenumber_per_cm": 51, "stiff_vibrations_per_cm": [1425, 1696, 1809, 2962, 3648, 3718], "bonded_neighbours_Å": {"Si112": "O98 1.62, O116 1.74, Cl113 2.14, Cl114 2.20, Cl115 2.20", "Cl115": "Si112 2.20", "O116": "H118 0.97, Si112 1.74", "H117": "O119 1.12", "O119": "H120 0.97, H121 1.01, H117 1.12", "H120": "O119 0.97"}, "bader_charges_e": {"Si112": 3.15, "Cl115": -0.77, "O116": -1.4, "H117": 0.68, "O119": -1.22, "H120": 0.64}, "gap_eV": {"r²SCAN+rVV10": 5.45, "HSE06-D3(BJ)": 6.29}, "dipole_e_Å": -0.05}, {"state": "intermediate 1", "is": "a minimum", "energy_eV": -1.04, "lengths_Å": {"H117–O119": 1.02, "H120–Cl115": 2.05, "Si112–O116": 1.68, "O119–H120": 1.0, "O116–H117": 1.56, "Si112–Cl115": 2.27}}, {"state": "saddle 2", "is": "a saddle", "energy_eV": -0.96, "lengths_Å": {"H117–O119": 0.99, "H120–Cl115": 1.74, "Si112–O116": 1.65, "O119–H120": 1.07, "O116–H117": 1.77, "Si112–Cl115": 2.8}, "angles_deg": {"H120–O119–H117": 98, "O116–H117–O119": 149, "O119–H120–Cl115": 160, "Si112–Cl115–H120": 96, "H117–O116–Si112": 137, "Cl115–Si112–O116": 79}, "imaginary_wavenumber_per_cm": 93, "stiff_vibrations_per_cm": [1550, 1665, 2095, 2922, 3406, 3767], "bonded_neighbours_Å": {"Si112": "O98 1.61, O116 1.65, Cl113 2.02, Cl114 2.15", "Cl115": "none", "O116": "H118 0.97, Si112 1.65", "H117": "O119 0.99", "O119": "H117 0.99, H121 1.01, H120 1.07", "H120": "O119 1.07"}, "bader_charges_e": {"Si112": 3.18, "Cl115": -0.69, "O116": -1.44, "H117": 0.66, "O119": -1.21, "H120": 0.61}, "gap_eV": {"r²SCAN+rVV10": 5.49, "HSE06-D3(BJ)": 6.26}, "dipole_e_Å": -0.02}, {"state": "intermediate 2", "is": "a minimum", "energy_eV": -1.4, "lengths_Å": {"H117–O119": 0.98, "H120–Cl115": 1.64, "Si112–O116": 1.64, "O119–H120": 1.14, "O116–H117": 1.77, "Si112–Cl115": 5.65}, "stiff_vibrations_per_cm": [1338, 1571, 1715, 3164, 3413, 3784], "bonded_neighbours_Å": {"Si112": "O98 1.61, O116 1.64, Cl113 2.01, Cl114 2.03", "Cl115": "H120 1.64", "O116": "H118 0.97, Si112 1.64", "H117": "O119 0.98", "O119": "H117 0.98, H121 1.00, H120 1.14", "H120": "O119 1.14, Cl115 1.64"}, "bader_charges_e": {"Si112": 3.21, "Cl115": -0.7, "O116": -1.44, "H117": 0.66, "O119": -1.21, "H120": 0.58}, "gap_eV": {"r²SCAN+rVV10": 5.32, "HSE06-D3(BJ)": 6.14}, "dipole_e_Å": -0.17}, {"state": "saddle 3", "is": "a saddle", "energy_eV": -1.19, "lengths_Å": {"H117–O119": 0.97, "H120–Cl115": 1.47, "Si112–O116": 1.63, "O119–H120": 1.31, "O116–H117": 1.89, "Si112–Cl115": 5.04}, "angles_deg": {"H120–O119–H117": 111, "O116–H117–O119": 178, "O119–H120–Cl115": 173, "Si112–Cl115–H120": 46, "H117–O116–Si112": 115, "Cl115–Si112–O116": 71}, "imaginary_wavenumber_per_cm": 117, "stiff_vibrations_per_cm": [1309, 1677, 3440, 3604, 3746], "bonded_neighbours_Å": {"Si112": "O98 1.61, O116 1.63, Cl113 2.01, Cl114 2.04", "Cl115": "H120 1.47", "O116": "H118 0.97, Si112 1.63", "H117": "O119 0.97", "O119": "H117 0.97, H121 0.98", "H120": "Cl115 1.47"}, "bader_charges_e": {"Si112": 3.21, "Cl115": -0.61, "O116": -1.45, "H117": 0.63, "O119": -1.19, "H120": 0.52}, "gap_eV": {"r²SCAN+rVV10": 5.44, "HSE06-D3(BJ)": 6.31}, "dipole_e_Å": -0.28}, {"state": "the path's end", "is": "a minimum", "energy_eV": -1.2, "lengths_Å": {"H117–O119": 0.97, "H120–Cl115": 1.45, "Si112–O116": 1.63, "O119–H120": 1.34, "O116–H117": 1.87, "Si112–Cl115": 4.97}, "stiff_vibrations_per_cm": [1676, 3483, 3586, 3722], "bonded_neighbours_Å": {"Si112": "O98 1.61, O116 1.63, Cl113 2.01, Cl114 2.03", "Cl115": "H120 1.45", "O116": "H118 0.97, Si112 1.63", "H117": "O119 0.97", "O119": "H117 0.97, H121 0.98", "H120": "Cl115 1.45"}, "bader_charges_e": {"Si112": 3.21, "Cl115": -0.6, "O116": -1.45, "H117": 0.63, "O119": -1.19, "H120": 0.51}, "gap_eV": {"r²SCAN+rVV10": 5.49, "HSE06-D3(BJ)": 6.36}, "dipole_e_Å": -0.33}, {"state": "the surface after the step", "is": "a minimum", "lengths_Å": {"Si112–O116": 1.61}, "stiff_vibrations_per_cm": [3742], "bonded_neighbours_Å": {"Si112": "O116 1.61, O98 1.62, Cl113 2.02, Cl114 2.04", "O116": "H118 0.97, Si112 1.61"}, "bader_charges_e": {"Si112": 3.21, "O116": -1.45}, "gap_eV": {"r²SCAN+rVV10": 6.56, "HSE06-D3(BJ)": 7.65}, "band_edges_from_the_vacuum_eV": {"r²SCAN+rVV10": {"highest_filled": -8.27, "lowest_empty": -1.7}, "HSE06-D3(BJ)": {"highest_filled": -9.18, "lowest_empty": -1.52}}, "dipole_e_Å": -0.19}, {"state": "the first leaving gas", "is": "a molecule of HCl", "lengths_Å": {"H120–Cl115": 1.28}, "stiff_vibrations_per_cm": [2973], "bonded_neighbours_Å": {"Cl115": "H120 1.28", "H120": "Cl115 1.28"}, "bader_charges_e": {"Cl115": -0.29, "H120": 0.29}, "homo_lumo_gap_eV": {"r²SCAN+rVV10": 7.77, "HSE06-D3(BJ)": 8.29}}, {"state": "the second leaving gas", "is": "a molecule of H₂O", "lengths_Å": {"H117–O119": 0.96}, "stiff_vibrations_per_cm": [1642, 3810, 3912], "bonded_neighbours_Å": {"H117": "O119 0.96", "O119": "H121 0.96, H117 0.96"}, "bader_charges_e": {"H117": 0.57, "O119": -1.13}, "homo_lumo_gap_eV": {"r²SCAN+rVV10": 7.22, "HSE06-D3(BJ)": 7.97}}]}, "structures": {"about": "Positions in Å of the reacting groups and the atoms that hold them, with the vacuum along +z. The slab is periodic in its plane, so two bonded atoms may be printed a cell apart. The minima and saddles are r²SCAN+rVV10's.", "the path's start": "O98 1.32 11.24 13.77; Si112 1.23 10.77 15.32; Cl113 2.45 12.51 15.97; Cl114 2.63 9.42 16.03; Cl115 -0.39 11.41 16.43; O116 0.16 9.28 14.80; H117 -0.74 9.01 15.26; H118 0.64 8.47 14.56; O119 -1.96 8.57 15.90; H120 -2.18 9.21 16.58; H121 -2.74 8.51 15.31", "saddle 1": "O98 1.30 11.21 13.75; Si112 1.10 10.83 15.31; Cl113 2.30 12.32 16.29; Cl114 2.69 9.37 15.65; Cl115 -0.68 12.05 15.77; O116 0.02 9.48 15.41; H117 -1.27 9.42 15.65; H118 0.50 8.64 15.42; O119 -2.35 9.50 15.95; H120 -2.47 10.47 15.96; H121 -3.01 9.10 15.30", "saddle 2": "O98 1.33 11.13 13.90; Si112 1.20 10.54 15.39; Cl113 1.59 11.90 16.84; Cl114 3.00 9.38 15.56; Cl115 -1.25 11.88 15.38; O116 0.16 9.29 15.64; H117 -1.59 9.07 15.84; H118 0.63 8.45 15.70; O119 -2.48 9.47 15.98; H120 -2.23 10.48 15.75; H121 -3.15 9.09 15.32", "saddle 3": "O98 1.34 11.16 13.82; Si112 0.96 10.56 15.27; Cl113 -0.03 11.93 16.35; Cl114 2.70 10.04 16.19; Cl115 -3.80 12.18 15.45; O116 -0.03 9.27 15.15; H117 -1.80 9.58 15.75; H118 0.26 8.49 14.67; O119 -2.72 9.70 16.06; H120 -3.15 10.91 15.78; H121 -3.26 9.11 15.50", "the path's end": "O98 1.33 11.14 13.84; Si112 1.03 10.42 15.25; Cl113 0.11 11.72 16.48; Cl114 2.79 9.80 16.04; Cl115 -3.64 12.10 15.52; O116 0.01 9.16 15.09; H117 -1.74 9.41 15.69; H118 0.31 8.38 14.59; O119 -2.64 9.55 16.03; H120 -3.04 10.81 15.79; H121 -3.22 9.00 15.46"}, "notes_on_the_results": {"doubts": ["The path's start lies 0.40 eV above the adsorbed complex. No path up to it was converged, so a higher saddle may lie there. Or a much easier way may start from that complex."]}, "run_times": ["search for the lowest product with the learned potential PET-MAD and D3(BJ), 2 runs (117 to 121 atoms): 307 to 636 s each on 16 vCPUs (AMD EPYC, Intel Xeon).", "first guesses at the step's saddles with the learned potential PET-MAD and D3(BJ), 2 runs (117 to 121 atoms): 431 to 483 s each on 16 vCPUs (AMD EPYC).", "relaxations with a learned potential, and not DFT, 3 runs (115 to 121 atoms): 33 to 55 s each on one shared H100.", "checks of the proposed structures with the learned potential PET-MAD and D3(BJ), 3 runs (117 to 121 atoms): 29 to 377 s each on 8 vCPUs (AMD EPYC).", "r²SCAN+rVV10 relaxation in our DFT code, with the learned potential PET-MAD choosing the steps, 16 runs (112 to 121 atoms): 25 to 124 s each on 16 vCPUs (AMD EPYC, Intel Xeon).", "r²SCAN+rVV10 single point in our DFT code, with a search for lower electronic states, 23 runs (112 to 121 atoms): 40 to 269 s each on 16 vCPUs (AMD EPYC, Intel Xeon).", "r²SCAN+rVV10 relaxation of a molecule in our DFT code, with the learned potential PET-MAD choosing the steps, 4 runs (2 to 5 atoms): 12 to 18 s each on 8 vCPUs (AMD EPYC).", "r²SCAN+rVV10 single point of a molecule in our DFT code, with a search for lower electronic states, 4 runs (2 to 5 atoms): 15 to 27 s each on 8 vCPUs (AMD EPYC, Intel Xeon).", "search for the step's paths with the learned potential PET-MAD and D3(BJ) (121 atoms): 8,012 s on 16 vCPUs (Intel Xeon).", "searches for saddles and their ends with a learned potential, and not DFT, 3 runs (121 atoms): 64 to 856 s each on one shared H100.", "turning groups about their bonds, with no energies: 3 s on 4 vCPUs (AMD EPYC).", "r²SCAN+rVV10 search for saddles and their ends in our DFT code, with the learned potential PET-MAD choosing the steps, 2 runs (121 atoms): 509 to 1,568 s each on 16 vCPUs (AMD EPYC, Intel Xeon).", "rev-vdW-DF2 single point in our DFT code, with a search for lower electronic states, 3 runs (115 to 121 atoms): 31 to 53 s each on 16 vCPUs (AMD EPYC, Intel Xeon).", "RPBE single point in our DFT code, with a search for lower electronic states, 3 runs (115 to 121 atoms): 26 to 31 s each on 16 vCPUs (AMD EPYC).", "HSE06-D3(BJ) single point in our DFT code, with a search for lower electronic states, 2 runs (116 to 121 atoms): 15 to 20 s each on one H100.", "ωB97M-V single point in our DFT code, with a search for lower electronic states, 2 runs (116 to 121 atoms): 28 s each on one H100.", "rev-vdW-DF2 single point of a molecule in our DFT code, with a search for lower electronic states, 3 runs (2 to 3 atoms): 11 to 12 s each on 8 vCPUs (AMD EPYC).", "RPBE single point of a molecule in our DFT code, with a search for lower electronic states, 3 runs (2 to 3 atoms): 6 to 21 s each on 8 vCPUs (AMD EPYC, Intel Xeon).", "HSE06-D3(BJ) single point of a molecule in our DFT code, with a search for lower electronic states, 3 runs (2 to 3 atoms): 11 to 12 s each on 8 vCPUs (AMD EPYC).", "ωB97M-V single point of a molecule in our DFT code, with a search for lower electronic states, 3 runs (2 to 3 atoms): 33 to 35 s each on 8 vCPUs (AMD EPYC).", "HSE06-D3(BJ) single point in our DFT code, with a search for lower electronic states (115 atoms): 15 s on one H200.", "ωB97M-V single point in our DFT code, with a search for lower electronic states (115 atoms): 28 s on one H200.", "rev-vdW-DF2 single points on 6 structures in our DFT code, with a search for lower electronic states (121 atoms): 439 s on 16 vCPUs (Intel Xeon).", "RPBE single points on 6 structures in our DFT code, with a search for lower electronic states (121 atoms): 454 s on 16 vCPUs (Intel Xeon).", "HSE06-D3(BJ) single points on 6 structures in our DFT code, with a search for lower electronic states (121 atoms): 85 s on one H100.", "ωB97M-V single points on 6 structures in our DFT code, with a search for lower electronic states (121 atoms): 163 s on one H100.", "r²SCAN+rVV10 force constants by finite differences in our DFT code, 8 runs (115 to 121 atoms): 209 to 1,768 s each on 16 vCPUs (AMD EPYC, Intel Xeon).", "r²SCAN+rVV10 force constants by finite differences in our DFT code, 3 runs (2 to 3 atoms): 35 to 79 s each on 8 vCPUs (AMD EPYC, Intel Xeon).", "single points of a molecule or a capped cluster in HSE06-D3(BJ), ωB97M-V, r²SCAN+rVV10, in a triple-zeta basis, in our DFT code, 11 runs (2 to 12 atoms): 4 to 14 s each on 8 vCPUs (AMD EPYC, Intel Xeon).", "CCSD(T) of a molecule or a capped cluster in a triple-zeta basis, with MP2 in a quadruple-zeta one, in our DFT code, 5 runs (2 to 7 atoms): 4 to 30 s each on 8 vCPUs (AMD EPYC, Intel Xeon).", "CCSD(T) of a molecule or a capped cluster in a triple-zeta basis, with MP2 in a quadruple-zeta one, in our DFT code, 6 runs (12 atoms): 24 to 74 s each on 16 vCPUs (AMD EPYC, Intel Xeon)."]}